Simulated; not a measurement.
{"formula": "Be2Sn2As3P", "space_group": "C2", "property": "point defect", "of": {"defect": "C on As's site", "site": ["As", "4c", 0.2499, 0.7439, 0.6952]}, "method": {"name": "r²SCAN supercell at one k-point, searched from several starting structures in PBEsol, corrected for its size, and set against HSE06's band edges", "program": "VASP 6.6.1, with our DFT code for the band edges and the permittivity, and pydefect 0.10.1 for the correction", "known_error": "Twenty-four acceptors' levels were 0.26 eV from measured ones on average, and mostly too deep; formation energies were 0.5 eV off for Schottky and Frenkel pairs, nearly all in halides, and a like calculation of neutral oxygen vacancies was 0.8 eV off."}, "notes": ["Charges from +1 to −1 were calculated, in a supercell of 48 atoms whose images lie 10.4 Å apart. There, at one mean-value k-point, away from Γ, VASP relaxed eleven defect structures with PBEsol, and then, with r²SCAN, the best at each charge that the defect held. A relaxation stops, often at its first step in the second functional, once it is predicted to gain under 4 meV more in the first or 8 meV in the second, and that gain is counted. One that runs out of steps may have up to 50 meV left. The size correction (after Kumagai and Oba) uses a static permittivity of 12.8 to 13.1 by axis. Of two sites it is on the one that is lowest at a charge of −1, by 0.15 eV in PBEsol. Its other charges were started only there, and on another site its levels may differ.", "Only the nearest neighbours are listed, so longer bonds may be left out."], "caution": "Some of these results are doubtful; see the notes after them.", "structure": {"cell": {"a": 12.473, "b": 5.562, "c": 5.561, "beta": 116.28}, "sites": [["Be", "4c", 0.1214, 0, 0.3804], ["Sn", "4c", 0.1241, 0.4876, 0.87], ["As", "2a", 0, 0.7955, 0], ["As", "4c", 0.2499, 0.7439, 0.6952], ["P", "2b", 0, 0.1954, 0.5]], "relaxed_in": "r²SCAN", "starting_structure": "a calculated one from the Open Quantum Materials Database"}, "values": {"host_band_gap_eV": 1.36, "stable_charges": [0, -1], "transition_levels": [{"charges": "0/-1", "above_valence_band_eV": 0.03, "below_conduction_band_eV": 1.33, "kind": "shallow acceptor"}], "formation_energy_with_fermi_level_at_valence_band_top_eV": {"0": 2.83, "-1": 2.86}, "formation_energy_with_fermi_level_in_mid_gap_eV": 2.18, "growth_for_these_energies": {"favours_the_defect": "most", "chemical_potentials_from_elements_at_0_K_eV": {"C": 0.0, "As": -0.29}, "in_equilibrium_with": ["elemental C", "elemental Sn", "solid BeSnAs₂ from the Materials Project", "solid Be₂C from the Materials Project"]}}, "ground_state": {"method": "r²SCAN", "program": "our DFT code", "energy_above_hull_meV_per_atom": 3, "magnetic_order": "none"}, "notes_on_the_results": {"notes": ["Aligned by the mean electrostatic potential, HSE06's valence-band top lies 0.21 eV below r²SCAN's, and its conduction-band bottom 0.16 eV above r²SCAN's, whose gap is 0.99 eV with the supercell's settings. These values leave out spin–orbit coupling, which narrows the ground state's gap by 0.09 eV. Unless it is said below, a deep level stays put while those edges move, so its depth changes by that edge's shift.", "The level (0/−1) is shallow: no deeper state of its hole was found by a search that began in PBEsol, and a hydrogen-like model with a calculated band mass of 0.34 free-electron masses binds it by roughly 0.028 eV.", "At a charge of −1, it has 2 Be at 1.83 Å and 2 Sn at 2.20 Å, where As had 2 Be at 2.28 Å and 2 Sn at 2.61 Å.", "These energies put the crystal 3 meV per atom above its competing phases of other formulas, which is within the functional's error, so it is taken as level with them, which narrows the chemical potentials' range or fixes them.", "These further numbers aren't settled. A state at a charge of 0 isn't counted, since some of the charge is in a band. If it is counted, then by r²SCAN's own states, at +1, 0 and −1, (0/−1) lies 0.12 eV inside the valence band. A carrier in a wide orbital is counted from its band edge there, and moves with it from r²SCAN to HSE06. The energy of so spread a hole depends on the cell. At its one k-point, the perfect crystal's highest filled level lies 0.36 eV below the valence-band top.", "With the Fermi level at the valence-band top, the formation energy is 7.22 eV at a charge of +1. By these runs that charge is never stable, and in a larger cell the defect may not keep it.", "The remaining notes are on the crystal's structure and ground state.", "At its size, the gap in r²SCAN is typically 20 to 40% too narrow, by our tests, and can be under half the real one."]}, "run_times": {"this_property": ["Our DFT code, r²SCAN single point (8 atoms, 48 k-points): 5 s on 4 vCPUs (AMD EPYC 9R45).", "Our DFT code, HSE06 single point with band energies (8 atoms, 5×5×5 k-mesh, bands at 3 k-points): 2.9 min on 16 vCPUs (AMD EPYC).", "Our DFT code, r²SCAN single point with band energies (8 atoms, 135 k-points, bands at 4 k-points): 10 s on 4 vCPUs (Intel Xeon 6975P-C).", "Our DFT code, r²SCAN DFPT Γ-point phonons, permittivity and Born charges with their ground state (8 atoms, 128 k-points, 432-point k-mesh for the density and further k-points of its own for the field's response): 55 s on 16 vCPUs (AMD EPYC).", "pydefect, finite-size charge corrections, 10 runs: 2 to 3 s each on 4 vCPUs (AMD EPYC), summing to 22 s.", "Its runs, timed or not, include those on the perfect crystal, and any on an element, but not those behind its hull of competing phases."]}}